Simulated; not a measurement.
{"formula": "BaSr5Zn4", "space_group": "P4/mmm", "property": "magnetic moments under pressure", "method": {"name": "r²SCAN, from cells of slightly less and more volume with the shape and atoms relaxed, at 0 K", "program": "dft", "known_error": "In our tests of r²SCAN on three strongly magnetic metals, the net moment's fall with pressure was within 12% of the measured one in two of them, but three times too small in YFe₂, and in 29 crystals whose d ln m/d ln V was 1 or more, another meta-GGA found no magnetic order in half, and typically differed by a factor of two in the rest."}, "caution": "The crystal's structure or ground state is in some doubt; see the notes after the results.", "values": {"log_moment_slope_with_log_volume": 2.38, "hydrostatic_bulk_modulus_GPa": 20.5}, "structure": {"cell": {"a": 3.942, "c": 22.458}, "sites": [["Ba", "1a", 0, 0, 0], ["Sr", "1d", 0.5, 0.5, 0.5], ["Sr", "2h", 0.5, 0.5, 0.1596], ["Sr", "2h", 0.5, 0.5, 0.3288], ["Zn", "2g", 0, 0, 0.2414], ["Zn", "2g", 0, 0, 0.4153]], "relaxed_in": "r²SCAN", "starting_structure": "a calculated one from the Alexandria database"}, "ground_state": {"method": "r²SCAN", "program": "dft", "energy_above_hull_meV_per_atom": 38, "magnetic_order": "ferromagnetic", "kind_of_order_is_decided_in_this_method": false}, "notes_on_the_results": {"notes": ["With 2% less and more volume (steps of 0.02 in ln V), and the shape and atoms relaxed, in the same magnetic order, the pressure changes by +0.42 and −0.40 GPa, which is a bulk modulus of 20.5 GPa. Each 1% of volume changes a by 0.31% and c by 0.38%.", "The integral of the spin density's size, which is 0.12 μB per atom, changes by −4.99% when squeezed and by +4.53% when stretched, so d ln m/d ln V is 2.38. The net moment changes by +0.023 and −0.014 μB per formula unit.", "The remaining notes are on the crystal's structure and ground state.", "The magnetic order is undecided, since the lowest states are too close to rank with confidence. DFT often gives a metal weak moments that the real one lacks, so this one's may not be real."]}, "run_times": {"this_property": ["r²SCAN relaxation in a fixed cell, 7 runs (10 atoms, 324 k-points, spin-polarised): from 22 s (1 step) to 81 s (3 steps) on 16 vCPUs, summing to 4.1 min."]}}